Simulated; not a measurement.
{"formula": "AgGaS2", "space_group": "I-42d", "property": "sound speeds, the Debye temperature, and rough estimates of the thermal conductivity", "method": {"name": "Christoffel's equation for sound, starting from the crystal as relaxed in vdW-DF-cx", "program": "VASP 6.6.1", "run_in": "vdW-DF-cx", "by_quantity": ["Debye temperature, longitudinal speed of sound, transverse speed of sound: vdW-DF-cx, from the elastic constants"], "in_general": "The elastic constants, from strained cells in the ground state's own method, give the speeds and the Debye temperature. Cahill's model gives the conductivity of a glass, and Slack's formula a rough one for the crystal, with no scattering calculated and the anharmonicity guessed from Poisson's ratio. In our test on 51 measured crystals, with r²SCAN's elastic constants, Slack's was typically off by a factor of 2.6, either way. The ground state's own program gives the stresses. Our own scripts fit the elastic constants to them, and apply the published formulas."}, "values": {"longitudinal_sound_speed_of_a_polycrystal_in_km/s": 4.39, "shear_sound_speed_of_a_polycrystal_in_km/s": 1.88, "Debye_mean_of_the_sound_speeds_in_km/s": 2.1, "highest_sound_speed_in_any_direction_in_km/s": 4.76, "lowest_sound_speed_in_any_direction_in_km/s": 1.57, "acoustic_impedance_of_a_polycrystal_in_MRayl": 20.7, "Debye_temperature_from_the_elastic_constants_in_K": 226, "least_lattice_thermal_conductivity_at_300_K_by_Cahill's_model_in_W/(m_K)": 0.56, "lattice_thermal_conductivity_at_300_K_by_Slack's_formula_in_W/(m_K)": 0.8}, "structure": {"cell": {"a": 5.706, "c": 10.442}, "sites": [["Ag", "4a", 0, 0, 0], ["Ga", "4b", 0, 0, 0.5], ["S", "8d", 0.2834, 0.25, 0.125]], "relaxed_in": "vdW-DF-cx", "starting_structure": "a measured one from the Crystallography Open Database"}, "notes_on_the_results": {"notes": ["Sound, from the elastic constants by VASP's vdW-DF-cx: in a polycrystal 4.39 km/s lengthwise and 1.88 in shear, from a bulk modulus of 68.8 GPa, a shear modulus of 16.7 GPa and a density of 4.72 g/cm³. Its acoustic impedance is 20.7 MRayl.", "The three waves' speeds in km/s are 4.33, 2.59 and 1.86 along a; 4.08, 1.86 and 1.86 along c. Over all directions they range from 1.57 to 4.76.", "Debye temperature: 226 K, from a mean speed of 2.10 km/s, which is over the single crystal's directions and weights the slowest waves most.", "Cahill's model gives 0.56 W/(m K) at 300 K for the conductivity that its lattice would have as a glass, which is roughly the least that it could have.", "Slack's formula gives 0.76 W/(m K) at 300 K, for 8 atoms in the primitive cell and a Grüneisen parameter of 2.48, which is only guessed from Poisson's ratio, 0.39. No scattering of phonons was calculated."]}, "run_times": {"this_calculation": ["The learned potential PET-OMat, finite-difference Hessian to precondition DFT's relaxation, 5 runs (8 atoms): 11 to 12 s each on 4 vCPUs, summing to 56 s.", "VASP, vdW-DF-cx relaxation in a fixed cell for the elastic constants, 5 runs (8 atoms, 288 k-points): from 55 s (1 step) to 5.2 min (4 steps) on 16 vCPUs (AMD EPYC), summing to 19 min.", "VASP, vdW-DF-cx single point for the elastic constants (8 atoms, 288 k-points): 96 s on 16 vCPUs (Intel Xeon).", "Together these used 5.7 vCPU-hours."]}}